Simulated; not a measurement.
{"series": "Ions by the loss of EtCp from M(EtCp)(CO), in the gas", "what_changes": "the central atom, M", "about": "These values are gathered from the members' own records, and the series may have further members that aren't given here. A pair of members is compared in the methods that have both. The methods disagree on it if two put it in opposite orders, each by more than any stated margin, and it's otherwise too close to tell if one is within that margin. Signs are counted likewise. A percentage is null where the mean size is within the margin. Agreement between methods doesn't show that they're right.", "quantities": [{"quantity": "the threshold at 0 K of dissociative attachment, with the electron on what is lost, in eV", "methods_and_checks": ["A threshold is the least energy that an electron has to bring for the parts at rest, with no barrier or resonance calculated, and a negative one means that the step gives out energy. Single points in PySCF, in a triple-zeta basis with diffuse functions (quadruple zeta for CCSD(T)), on ωB97X-D3(BJ) structures, with a shared spin–orbit shift and, unless the value is vertical, zero-point energy. A member may never have been made. Each ion has the lowest form that any start reached. Other isomers weren't searched for, and may lie lower. Thresholds of attachment aren't checked against measurements."], "members": [{"member": "e⁻ + Mo(EtCp)(CO) → Mo(CO) + EtCp⁻", "note": "In the reference determinant of B2GP-PLYP-D3(BJ), Mo(EtCp)(CO) is a mixture of spins (⟨S²⟩ is 0.92, against 0.75 for a pure doublet), which makes B2GP-PLYP-D3(BJ) less sure.", "ωB97M-V": 2.47, "PBE0-D3(BJ)": 2.37, "r²SCAN-D4": 2.25, "B2GP-PLYP-D3(BJ)": 2.88}, {"member": "e⁻ + Ru(EtCp)(CO) → Ru(CO) + EtCp⁻", "ωB97M-V": 1.92, "PBE0-D3(BJ)": 1.88, "r²SCAN-D4": 1.94, "B2GP-PLYP-D3(BJ)": 2.08}, {"member": "e⁻ + Rh(EtCp)(CO) → Rh(CO) + EtCp⁻", "note": "The triplet of Rh(EtCp)(CO) lies too close to its singlet to be sure of its spin.", "ωB97M-V": 1.2, "PBE0-D3(BJ)": 1.32, "r²SCAN-D4": 1.49, "B2GP-PLYP-D3(BJ)": 1.53}, {"member": "e⁻ + Ir(EtCp)(CO) → Ir(CO) + EtCp⁻", "note": "The singlet of Ir(EtCp)(CO) lies too close to its triplet to be sure of its spin.", "ωB97M-V": 1.54, "PBE0-D3(BJ)": 1.63, "r²SCAN-D4": 1.67, "B2GP-PLYP-D3(BJ)": 1.59}], "agreement": {"margin": 0.05, "all methods": {"on_each_member's_sign": {"agree": 4, "disagree": 0}, "on_each_pair's_order": {"agree": 6, "disagree": 0}}, "PBE0-D3(BJ) against ωB97M-V": {"on_each_member's_sign": {"agree": 4, "disagree": 0}, "on_each_pair's_order": {"agree": 6, "disagree": 0}, "mean_difference": 0.0175, "mean_absolute_difference_as_percent_of_the_mean_size": 4.9, "mean_absolute_difference_in_changes_between_members_as_percent_of_their_mean_size": 18.9}, "r²SCAN-D4 against ωB97M-V": {"on_each_member's_sign": {"agree": 4, "disagree": 0}, "on_each_pair's_order": {"agree": 6, "disagree": 0}, "mean_difference": 0.055, "mean_absolute_difference_as_percent_of_the_mean_size": 9.3, "mean_absolute_difference_in_changes_between_members_as_percent_of_their_mean_size": 39.1}, "B2GP-PLYP-D3(BJ) against ωB97M-V": {"on_each_member's_sign": {"agree": 4, "disagree": 0}, "on_each_pair's_order": {"agree": 6, "disagree": 0}, "mean_difference": 0.237, "mean_absolute_difference_as_percent_of_the_mean_size": 13.3, "mean_absolute_difference_in_changes_between_members_as_percent_of_their_mean_size": 29.8}}}, {"quantity": "the threshold at 0 K of dissociative ionisation, in eV", "methods_and_checks": ["A threshold is the least energy that an electron has to bring for the parts at rest, with no barrier or resonance calculated, and a negative one means that the step gives out energy. Single points in PySCF, in a triple-zeta basis with diffuse functions (quadruple zeta for CCSD(T)), on ωB97X-D3(BJ) structures, with a shared spin–orbit shift and, unless the value is vertical, zero-point energy. A member may never have been made. Each ion has the lowest form that any start reached. Other isomers weren't searched for, and may lie lower. The check that follows covers only the members that are marked as within it. On 16 measured thresholds of dissociative ionisation (of halomethanes, three hydrides and three carbonyls), ωB97M-V is off by a mean of 0.25 eV (2.1%), which passes the limit of 3% that was set beforehand, as do its trends."], "members": [{"member": "e⁻ + Mo(EtCp)(CO) → Mo(CO)⁺ + EtCp + 2 e⁻", "note": "In the reference determinant of B2GP-PLYP-D3(BJ), Mo(EtCp)(CO) is a mixture of spins (⟨S²⟩ is 0.92, against 0.75 for a pure doublet), which makes B2GP-PLYP-D3(BJ) less sure.", "ωB97M-V": 10.27, "PBE0-D3(BJ)": 10.45, "r²SCAN-D4": 10.46, "B2GP-PLYP-D3(BJ)": 10.83}, {"member": "e⁻ + Ru(EtCp)(CO) → Ru(CO)⁺ + EtCp + 2 e⁻", "ωB97M-V": 10.98, "PBE0-D3(BJ)": 11.08, "r²SCAN-D4": 11.31, "B2GP-PLYP-D3(BJ)": 11.5}, {"member": "e⁻ + Rh(EtCp)(CO) → Rh(CO)⁺ + EtCp + 2 e⁻", "note": "The triplet of Rh(EtCp)(CO) lies too close to its singlet to be sure of its spin.", "ωB97M-V": 10.55, "PBE0-D3(BJ)": 10.72, "r²SCAN-D4": 11.01, "B2GP-PLYP-D3(BJ)": 11.24}, {"member": "e⁻ + Ir(EtCp)(CO) → Ir(CO)⁺ + EtCp + 2 e⁻", "note": "The singlet of Ir(EtCp)(CO) lies too close to its triplet to be sure of its spin.", "ωB97M-V": 11.62, "PBE0-D3(BJ)": 11.81, "r²SCAN-D4": 11.97, "B2GP-PLYP-D3(BJ)": 12.08}], "agreement": {"margin": 0.05, "all methods": {"on_each_member's_sign": {"agree": 4, "disagree": 0}, "on_each_pair's_order": {"agree": 6, "disagree": 0}}, "PBE0-D3(BJ) against ωB97M-V": {"on_each_member's_sign": {"agree": 4, "disagree": 0}, "on_each_pair's_order": {"agree": 6, "disagree": 0}, "mean_difference": 0.16, "mean_absolute_difference_as_percent_of_the_mean_size": 1.5, "mean_absolute_difference_in_changes_between_members_as_percent_of_their_mean_size": 6.3}, "r²SCAN-D4 against ωB97M-V": {"on_each_member's_sign": {"agree": 4, "disagree": 0}, "on_each_pair's_order": {"agree": 6, "disagree": 0}, "mean_difference": 0.333, "mean_absolute_difference_as_percent_of_the_mean_size": 3.1, "mean_absolute_difference_in_changes_between_members_as_percent_of_their_mean_size": 18.5}, "B2GP-PLYP-D3(BJ) against ωB97M-V": {"on_each_member's_sign": {"agree": 4, "disagree": 0}, "on_each_pair's_order": {"agree": 6, "disagree": 0}, "mean_difference": 0.558, "mean_absolute_difference_as_percent_of_the_mean_size": 5.1, "mean_absolute_difference_in_changes_between_members_as_percent_of_their_mean_size": 16.3}}}, {"quantity": "the threshold at 0 K of dissociative attachment, with the electron on what remains, in eV", "methods_and_checks": ["A threshold is the least energy that an electron has to bring for the parts at rest, with no barrier or resonance calculated, and a negative one means that the step gives out energy. Single points in PySCF, in a triple-zeta basis with diffuse functions (quadruple zeta for CCSD(T)), on ωB97X-D3(BJ) structures, with a shared spin–orbit shift and, unless the value is vertical, zero-point energy. A member may never have been made. Each ion has the lowest form that any start reached. Other isomers weren't searched for, and may lie lower. Thresholds of attachment aren't checked against measurements."], "members": [{"member": "e⁻ + Mo(EtCp)(CO) → Mo(CO)⁻ + EtCp", "note": "The methods disagree on the spin of Mo(CO)⁻: the doublet is lower in B2GP-PLYP-D3(BJ), by up to 0.11 eV. The relaxed Mo(CO)⁻ is taken as the quartet in every method. In the reference determinant of B2GP-PLYP-D3(BJ), Mo(EtCp)(CO) is a mixture of spins (⟨S²⟩ is 0.92, against 0.75 for a pure doublet), which makes B2GP-PLYP-D3(BJ) less sure. Its own record has more doubts.", "ωB97M-V": 3.27, "PBE0-D3(BJ)": 3.24, "r²SCAN-D4": 3.07, "B2GP-PLYP-D3(BJ)": 3.83}, {"member": "e⁻ + Ru(EtCp)(CO) → Ru(CO)⁻ + EtCp", "note": "In the reference determinant of B2GP-PLYP-D3(BJ), Ru(CO)⁻ is a mixture of spins (⟨S²⟩ is 1.43, against 0.75 for a pure doublet), which makes B2GP-PLYP-D3(BJ) less sure.", "ωB97M-V": 2.67, "PBE0-D3(BJ)": 2.46, "r²SCAN-D4": 2.31, "B2GP-PLYP-D3(BJ)": 2.74}, {"member": "e⁻ + Rh(EtCp)(CO) → Rh(CO)⁻ + EtCp", "note": "The triplet of Rh(EtCp)(CO) lies too close to its singlet to be sure of its spin.", "ωB97M-V": 2.01, "PBE0-D3(BJ)": 1.76, "r²SCAN-D4": 1.65, "B2GP-PLYP-D3(BJ)": 1.68}, {"member": "e⁻ + Ir(EtCp)(CO) → Ir(CO)⁻ + EtCp", "note": "The singlet of Ir(EtCp)(CO) lies too close to its triplet to be sure of its spin.", "ωB97M-V": 2.31, "PBE0-D3(BJ)": 2.05, "r²SCAN-D4": 1.97, "B2GP-PLYP-D3(BJ)": 1.84}], "agreement": {"margin": 0.05, "all methods": {"on_each_member's_sign": {"agree": 4, "disagree": 0}, "on_each_pair's_order": {"agree": 6, "disagree": 0}}, "PBE0-D3(BJ) against ωB97M-V": {"on_each_member's_sign": {"agree": 4, "disagree": 0}, "on_each_pair's_order": {"agree": 6, "disagree": 0}, "mean_difference": -0.187, "mean_absolute_difference_as_percent_of_the_mean_size": 7.3, "mean_absolute_difference_in_changes_between_members_as_percent_of_their_mean_size": 17.6}, "r²SCAN-D4 against ωB97M-V": {"on_each_member's_sign": {"agree": 4, "disagree": 0}, "on_each_pair's_order": {"agree": 6, "disagree": 0}, "mean_difference": -0.315, "mean_absolute_difference_as_percent_of_the_mean_size": 12.3, "mean_absolute_difference_in_changes_between_members_as_percent_of_their_mean_size": 12.1}, "B2GP-PLYP-D3(BJ) against ωB97M-V": {"on_each_member's_sign": {"agree": 4, "disagree": 0}, "on_each_pair's_order": {"agree": 6, "disagree": 0}, "mean_difference": -0.0425, "mean_absolute_difference_as_percent_of_the_mean_size": 13.9, "mean_absolute_difference_in_changes_between_members_as_percent_of_their_mean_size": 84.3}}}]}